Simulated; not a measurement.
{"formula": "TiMnRhAl", "space_group": "I-4m2", "property": "relaxed structure and formation energy", "method": {"name": "r²SCAN", "program": "dft", "known_error": "On alloys and other crystals with few anions or none in our tests, it missed measured formation enthalpies by 0.05 eV per atom and volumes by 1.5% on average. Its competing phases and elements may have used any of our builds. Put on one zero, their energies agreed within 0.13 meV per atom in nine of ten, but about one magnetic run in fifty ended in another state."}, "notes": ["A learned potential took the relaxation's first steps, and DFT finished it. No distortion of lower symmetry was looked for, except any that an order of spins or orbitals brings, so the crystal may be unstable against one.", "The hull is built from a list of measured and predicted phases of these elements, in the same method. Most of those were relaxed by a learned potential and then loosely by DFT, which in a few left the potential's cell as it was.", "In our tests the cohesive energies of 22 transition metals missed by 0.4 eV per atom on average, and a compound carries its elements' errors in proportion.", "Our list of phases has no other structure of this formula, so none was compared.", "Its gap is called direct or indirect in the zone of the magnetic cell, which is 4 times as large as the crystal's primitive cell and folds its bands.", "r²SCAN can choose the wrong magnetic order, or give one to a crystal that really has none."], "caution": "Some of these results are doubtful; see the notes after them.", "values": {"formation_energy_eV_per_atom": -0.662, "energy_above_hull_meV_per_atom": 27, "cohesive_energy_eV_per_atom": 4.9, "band_gap_eV": 0.13, "gap_is_direct": false, "least_direct_gap_eV": 0.16, "density_g_per_cm3": 6.74, "volume_Å3_per_atom": 14.34, "magnetic_order": "antiferromagnetic", "kind_of_order_is_decided_in_this_method": true, "net_moment_μB_per_formula_unit": 0.0, "dimensions_of_bonding": 3, "is_polar": false, "nearest_neighbours_Å": {"Mn–Al": 2.65, "Ti–Mn": 2.65, "Ti–Rh": 2.65}, "neighbours": {"Ti": "4 Mn at 2.65 Å, 4 Rh at 2.65 Å and 6 Al (2 at 2.94 and 4 at 3.12 Å)", "Mn": "4 Ti at 2.65 Å, 4 Al at 2.65 Å and 6 Rh (2 at 2.94 and 4 at 3.12 Å)", "Rh": "4 Ti at 2.65 Å, 4 Al at 2.65 Å and 6 Mn (2 at 2.94 and 4 at 3.12 Å)", "Al": "4 Mn at 2.65 Å, 4 Rh at 2.65 Å and 6 Ti (2 at 2.94 and 4 at 3.12 Å)"}, "lowest_mixture_of_other_formulas": [{"formula": "Mn2TiAl", "space_group": "Fm-3m", "share_of_atoms": 0.5, "formation_energy_eV_per_atom": -0.299, "structure_is_from": "the Materials Project"}, {"formula": "Rh2TiAl", "space_group": "I4/mmm", "share_of_atoms": 0.5, "formation_energy_eV_per_atom": -1.077, "structure_is_from": "OQMD"}], "energy_above_that_mixture_meV_per_atom": 27}, "structure": {"cell": {"a": 4.413, "c": 5.89}, "sites": [["Ti", "2a", 0, 0, 0], ["Mn", "2c", 0, 0.5, 0.25], ["Rh", "2d", 0, 0.5, 0.75], ["Al", "2b", 0, 0, 0.5]], "relaxed_in": "r²SCAN", "before_relaxation": {"source": "a calculated one from the Open Quantum Materials Database", "space_group": "F-43m", "cell": {"a": 6.004}, "sites": [["Ti", "4a", 0, 0, 0], ["Mn", "4c", 0.25, 0.25, 0.25], ["Rh", "4d", 0.75, 0.75, 0.75], ["Al", "4b", 0.5, 0.5, 0.5]]}}, "notes_on_the_results": {"notes": ["The crystal's relaxation began in space group F-43m with 4 atoms in the primitive cell, and didn't keep that symmetry.", "The formation energy is relative to ω-Ti (lower in r²SCAN than its usual form), antiferromagnetic δ-Mn (lower in r²SCAN than its usual form), fcc Rh and fcc Al.", "Calculated moments can open a gap as narrow as this crystal's in one that is really a metal, as r²SCAN's do in TaSe₂, though a real gap may also be wider."]}, "run_times": {"relaxation_and_ground_state": ["The learned potential PET-OMat, first guess at the structure, which DFT may not use (4 atoms): 9 s on 4 vCPUs (Intel Xeon).", "r²SCAN single point, 6 runs (4 atoms, spin-polarised): from 11 s (9×9×9 k-mesh, light settings) to 29 s (6×6×6 k-mesh) on 4 vCPUs (AMD EPYC), summing to 1.7 min.", "r²SCAN relaxation, 2 runs (4 atoms, 9×9×9 k-mesh, spin-polarised): 12 s (4 steps) and 19 s (6 steps) on 4 vCPUs (AMD EPYC).", "r²SCAN relaxation, 5 runs (spin-polarised): from 10 s (4 atoms, 16×16×16 k-mesh, 5 steps) to 28 s (16 atoms, 200 k-points, 6 steps) on 16 vCPUs (AMD EPYC), summing to 80 s.", "r²SCAN single point, 9 runs (light settings): from 5 s (4 atoms, 9×9×9 k-mesh) to 26 s (8 atoms, 512 k-points, spin-polarised) on 4 vCPUs (AMD EPYC), summing to 2.5 min.", "r²SCAN single point, 5 runs (spin-polarised): from 11 s (16 atoms, 256 k-points, light settings) to 35 s (16 atoms, 1,024 k-points) on 16 vCPUs (AMD EPYC), summing to 1.7 min.", "r²SCAN single point with band energies, 4 runs (16 atoms, 1,024 k-points, spin-polarised): from 45 s (bands at 72 k-points) to 49 s (bands at 25 k-points) on 16 vCPUs (AMD EPYC), summing to 3.2 min.", "Together these used 2.0 vCPU-hours."]}}